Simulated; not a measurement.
{"formula": "RbCdCl3", "space_group": "Pnma", "property": "orbital make-up of the electronic states", "method": {"name": "r²SCAN+rVV10, with Löwdin's projections of the states", "program": "our DFT code", "known_error": "In our tests on 61 crystals, our DFT code and VASP agreed within 0.05 eV on a centre and 1 point on a share nine times in ten, but another choice of orbitals often changes a share by 10 to 60% of itself, and typically moves a centre by 0.1 eV, or by 0.3 for an early metal's d and 0.7 for a metal's p."}, "notes": ["Our DFT code projects the states on free atoms' orbitals, made orthogonal by Löwdin's method, and our own script averages over energy, so counts and shares are approximate.", "A shell's centre is the mean energy of the middle 80% of its filled states, over all its element's atoms, and its marks are the means around their 10% and 90% points. Its count includes its share of the bonds, so a formally empty shell has one too.", "In our tests against measurement (in arXiv:1505.05245 and arXiv:2007.11150), r²SCAN put the d states of Zn and Cd 1.6 to 3.2 eV too high.", "Energies are from the valence-band top, and states are counted down to −17 eV. A shell may have gaps between its marks, so its centre is a mean and needn't be a level. Weight in a distant band can pull a mark far out, and the centre too.", "The shares of the highest filled and the lowest empty state are means over any states that are degenerate with them. Those within 0.3 eV can differ, since a flatter band nearby can outweigh that state.", "These states are calculated without spin–orbit coupling, which would split Rb 4p.", "The remaining notes are on the crystal's structure and ground state.", "The gap of a halide in r²SCAN+rVV10 is typically 25 to 35% too narrow, by our tests."], "caution": "Some of these results are doubtful; see the notes after them.", "values": {"filled_shells": {"Rb 4p": {"electrons_per_atom": 6.0, "centre_eV": -8.27, "lower_mark_eV": -8.4, "upper_mark_eV": -8.2}, "Cd 4d": {"electrons_per_atom": 10.0, "centre_eV": -6.36, "lower_mark_eV": -6.6, "upper_mark_eV": -5.9}, "Cl 3p": {"electrons_per_atom": 5.7, "centre_eV": -1.11, "lower_mark_eV": -2.9, "upper_mark_eV": -0.2}}, "shares_within_0.3_eV_of_the_valence_band_top_percent": {"Cl 3p": 95, "Cd 4d": 4, "the rest": 1}, "shares_within_0.3_eV_of_the_conduction_band_bottom_percent": {"Cl 3p": 15, "the rest": 85}, "shares_of_the_highest_filled_state_percent": {"Cl 3p": 96, "Cd 4d": 4, "the rest": 1}, "shares_of_the_lowest_empty_state_percent": {"Cl 3p": 12, "the rest": 88}}, "structure": {"cell": {"a": 8.882, "b": 4.017, "c": 14.893}, "sites": [["Rb", "4c", 0.0745, 0.25, 0.1736], ["Cd", "4c", 0.334, 0.25, 0.9434], ["Cl", "4c", 0.2125, 0.25, 0.7909], ["Cl", "4c", 0.331, 0.25, 0.5043], ["Cl", "4c", 0.4737, 0.25, 0.1012]], "relaxed_in": "r²SCAN+rVV10", "starting_structure": "a measured one from the Crystallography Open Database"}, "ground_state": {"method": "r²SCAN+rVV10", "program": "our DFT code", "energy_above_hull_meV_per_atom": 0, "magnetic_order": "none"}, "notes_on_the_results": {"notes": ["The highest energy at which Rb 4p holds most of the states is −8.11 eV, and the next band begins 1.45 eV above that.", "The rest of the states lies in shells that aren't named, such as most elements' outer s, or in no orbital, as between the atoms. At the conduction-band bottom it is so large that the named shells are a poor description. Most metals' empty p shells aren't projected on, so their neighbours' counts and shares take in part of that weight.", "The remaining notes are on the crystal's structure and ground state.", "Learned potentials relaxed some other structures of this formula and put them higher, and DFT didn't calculate them, so one may still be lower."]}, "run_times": {"this_property": ["Our DFT code, r²SCAN+rVV10 single point with density of states (20 atoms, 54 k-points, 392-point k-mesh for the density of states): 40 s on 16 vCPUs (AMD EPYC)."]}}